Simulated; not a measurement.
{"formula": "BaRh2(P2O7)2", "space_group": "P-1", "property": "surface energy and band edges", "of": {"face": "(0 1 -1)", "termination": "O (out of RhO), with Rh (out of RhO) at 0.39 Å and O at 0.66 Å beneath it as cut"}, "method": {"name": "r²SCAN on a slab, with HSE06 for the band edges that are marked so", "program": "dft", "known_error": "In our tests on ten faces, ionisation energies were on average 0.4 eV off in HSE06 and 0.8 in r²SCAN, and up to 1.1 and 1.7 too low (MgO), and seven faces' affinities 0.3 and 0.4 eV off on average, and up to 0.9 and 1.2; the surface energy is untested."}, "notes": ["The band edges are the crystal's own, and leave out the face's states in the gap.", "The cut isn't flat, but goes round some atoms.", "The cut breaks 7.4 Ba–O (2.91 to 3.09 Å) and 7.4 Rh–O (2.03 to 2.06 Å) bonds per nm², for the two new faces together.", "The slab is bare and stoichiometric. A learned potential (PET-OMat) chose its cut and starting positions, from which r²SCAN relaxed it, with its middle held. A reconstruction may have been missed.", "The remaining notes are on the crystal's structure and ground state.", "In our tests on compounds of Rh, Ir, Pd, Pt or Au with oxygen or a halogen, the gap in r²SCAN was typically 30 to 50% narrower than HSE06's, which may itself be too wide."], "caution": "Some of these results are doubtful; see the notes after them.", "values": {"surface_energy_J_per_m2": 0.92, "ionisation_energy_eV": 6.41, "electron_affinity_eV": 4.29, "ionisation_energy_hse06_eV": 7.36, "electron_affinity_hse06_eV": 3.6, "gap_at_face_eV": 0.8, "empty_surface_states_below_conduction_bottom_eV": 1.32, "tensile_surface_stress_averaged_over_directions_N_per_m": 1.3, "outer_atoms_move_out_from_slab_middle_A": {"O": -0.14}}, "structure": {"cell": {"a": 6.181, "b": 6.226, "c": 7.775, "alpha": 97.14, "beta": 101.07, "gamma": 105.72}, "sites": [["Ba", "1a", 0, 0, 0], ["Rh", "2i", 0.3714, 0.6926, 0.2244], ["P", "2i", 0.18, 0.4563, 0.8012], ["P", "2i", 0.4788, 0.2486, 0.3346], ["O", "2i", 0.0658, 0.6966, 0.28], ["O", "2i", 0.2029, 0.6387, 0.9602], ["O", "2i", 0.264, 0.5918, 0.6518], ["O", "2i", 0.3076, 0.3603, 0.2383], ["O", "2i", 0.3262, 0.2988, 0.8442], ["O", "2i", 0.4329, 0.026, 0.2063], ["O", "2i", 0.454, 0.224, 0.5195]], "relaxed_in": "r²SCAN", "starting_structure": "a guess, made by putting other elements into another crystal's structure, and relaxing or resizing it with learned potentials", "slab": {"atoms": 84, "thickness_A": 20.5, "surface_cell": {"a": 6.18, "b": 9.28, "gamma": 108.9}}}, "ground_state": {"method": "r²SCAN", "program": "dft", "energy_above_hull_meV_per_atom": 0, "magnetic_order": "none"}, "notes_on_the_results": {"notes": ["Relaxing moves O atoms by up to 1.1 Å, so the values are of a face that has rearranged, and may no longer end as it was cut."]}, "run_times": {"this_property": ["The learned potential PET-OMat, first guess at the structure, which DFT may not use (21 atoms): 16 s on 4 vCPUs (AMD EPYC).", "The learned potential PET-OMat, screening and relaxations of candidate slabs, 5 runs: from 2.4 min (at most 128 atoms, 1 face) to 18 min (at most 128 atoms, 15 faces) on 16 vCPUs, summing to 33 min.", "r²SCAN relaxation in a fixed cell, 6 runs (cell with vacuum): from 21 s (63 atoms, 9 k-points, 6 steps) to 3.1 min (84 atoms, 12 k-points, 9 steps) on 16 vCPUs, summing to 8.4 min.", "r²SCAN single point, 15 runs: from 9 s (21 atoms, 4×4×4 k-mesh) to 3.0 min (63 atoms, 63 k-points, cell with vacuum) on 16 vCPUs, summing to 14 min.", "r²SCAN single point (42 atoms, 4 k-points, cell with vacuum): 37 s on 4 vCPUs (Intel Xeon).", "r²SCAN single point with band energies, 3 runs (cell with vacuum): from 48 s (63 atoms, 16 k-points, bands at 20 k-points) to 6.0 min (126 atoms, 12 k-points, bands at 17 k-points) on 16 vCPUs (Intel Xeon), summing to 8.6 min.", "r²SCAN single point with band energies, 2 runs (21 atoms, bands at 1 k-point): 20 s (30 k-points) and 26 s (45 k-points) on 4 vCPUs (Intel Xeon).", "HSE06 single point with band energies (21 atoms, 45 k-points, bands at 3 k-points): 26 s on 16 vCPUs (Intel Xeon).", "HSE06 single point, 3 runs (cell with vacuum): from 57 s (42 atoms, 4 k-points) to 5.2 min (84 atoms, 6 k-points) on 16 vCPUs, summing to 8.6 min.", "Together these used 20 vCPU-hours.", "These runs were for 4 cuts of its faces together."]}}